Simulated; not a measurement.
{"formula": "BaFe(PO4)(OH)", "space_group": "P2_12_12_1", "property": "altermagnetism and spin splitting", "method": {"name": "r²SCAN+U (U = 2.5 eV on Fe)", "program": "dft", "known_error": "Its classing of a given order agreed with a second analysis for all 137 antiferromagnets in our tests, so it is as sure as the calculated order and structure."}, "notes": ["In the calculated order, spins are opposed in half of the Fe–Fe pairs at 4.86 Å and in all at 5.29 Å. The real crystal's pattern can be another.", "The remaining notes are on the crystal's structure and ground state.", "In our tests on oxides, the gap in r²SCAN with a U missed measured ones by 0.5 eV on average, and was about as often too wide as too narrow.", "r²SCAN+U can choose the wrong magnetic order, or give one to a crystal that really has none."], "caution": "Some of these results are doubtful; see the notes after them.", "structure": {"cell": {"a": 5.291, "b": 8.756, "c": 9.589}, "sites": [["Ba", "4a", 0.0154, 0.2516, 0.1993], ["Fe", "4a", 0.0234, 0.4629, 0.586], ["H", "4a", 0.0209, 0.2602, 0.858], ["P", "4a", 0.0109, 0.0779, 0.5906], ["O", "4a", -0.0448, 0.6821, 0.5723], ["O", "4a", 0.0494, 0.7462, 0.8721], ["O", "4a", 0.0717, 0.5446, 0.0612], ["O", "4a", 0.1414, 0.479, 0.8065], ["O", "4a", 0.2028, 0.952, 0.1078]], "relaxed_in": "r²SCAN+U (U = 2.5 eV on Fe)", "starting_structure": "a calculated one from the Materials Project"}, "values": {"is_altermagnet": false, "largest_spin_moment_within_a_sphere_μB": 3.36, "best_other_order_less_best_altermagnet_meV_per_magnetic_atom": -0.3}, "ground_state": {"method": "r²SCAN+U", "program": "dft", "energy_above_hull_meV_per_atom": 7, "magnetic_order": "antiferromagnetic"}, "notes_on_the_results": {"notes": ["It isn't an altermagnet, since a translation takes one spin's atoms to the other's, which makes the two spins' bands the same at every k-point. Of the orders that were searched, the best altermagnet lies within 0.5 meV per Fe of it, which is too close to rank. That compares the best order of each sort on the structure and k-points of the search's rougher runs, and so leaves out what each gains by relaxing."]}}